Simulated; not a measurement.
{"formula": "VCoRuSi", "space_group": "F-43m", "property": "effective masses", "method": {"name": "HSE06 without spin–orbit coupling or phonons, as the bare bands' conductivity masses, averaged over each edge's carriers at 300 K", "program": "dft"}, "notes": ["HSE06 can open a false gap in a magnetic chalcogenide, pnictide or intermetallic compound of V, Cr, Fe, Co or Ni that is really a metal, or make a real gap far too wide: in one of our tests three times the measured one.", "The remaining notes are on the crystal's structure and ground state.", "r²SCAN puts the magnetic metals Cr, Fe and Co too low in energy beside many of their compounds, so one that has been made can seem unstable, most of all where that element is among its competing phases.", "r²SCAN can give a metal moments that are too large, or that the real one lacks, and can choose the wrong order."], "caution": "Some of these results are doubtful; see the notes after them.", "values": {"electron_mass_mₑ": 0.52, "electron_density_of_states_mass_mₑ": 0.66, "effective_density_of_conduction_states_at_300_K_per_cm3": 1.4e+19, "hole_mass_mₑ": 1.5, "hole_density_of_states_mass_mₑ": 4.3, "effective_density_of_valence_states_at_300_K_per_cm3": 2.2e+20}, "structure": {"cell": {"a": 5.798}, "sites": [["V", "4a", 0, 0, 0], ["Co", "4c", 0.25, 0.25, 0.25], ["Ru", "4d", 0.75, 0.75, 0.75], ["Si", "4b", 0.5, 0.5, 0.5]], "relaxed_in": "r²SCAN", "starting_structure": "a calculated one from the Open Quantum Materials Database"}, "ground_state": {"method": "r²SCAN", "program": "dft", "energy_above_hull_meV_per_atom": 18, "magnetic_order": "ferromagnetic"}, "notes_on_the_results": {"notes": ["Electrons at 300 K, from the DFT code's levels in HSE06, without spin–orbit coupling, which isn't set up here for magnets. The sums are on a k-mesh of 42,592 points, which is filled where there are carriers. HSE06's levels were found at 50 distinct points, and give a gap of 0.46 eV. The electrons lie in three valleys at X.", "Over all their valleys, the conductivity mass is 0.52 mₑ in all directions. The density-of-states mass is 0.66 mₑ, and so the complexity factor is 1.4, which is that mass over the conductivity mass's harmonic mean in all three directions, both unrounded, to the power 3/2. Among the calculated states within 0.1 eV of the edge, the next band of its spin lies at least 0.70 eV higher at the same wavevector.", "The electrons' edge is of the majority spin. The density-of-states mass is that of one band with both spins which would hold as many carriers. In these bands the largest site moment is 1.71 μB, against r²SCAN's 1.50 μB. The masses are averaged over any magnetic domains, with the moments held in their order, which a real crystal may have lost at 300 K.", "Holes at 300 K, from the DFT code's levels in HSE06, without spin–orbit coupling, which isn't set up here for magnets. The sums are on a k-mesh of 16,384 points, which is filled where there are carriers. HSE06's levels were found at 178 distinct points, and give a gap of 0.46 eV. The holes lie in four valleys at L. Another maximum is 0.29 eV further from the gap, in one valley at Γ.", "Over all their valleys, the conductivity mass is 1.47 mₑ in all directions. The density-of-states mass is 4.26 mₑ, and so the complexity factor is 5.0, which is that mass over the conductivity mass's harmonic mean in all three directions, both unrounded, to the power 3/2. Somewhere among the calculated states within 0.1 eV of the edge, the band meets the next of its spin.", "The holes' edge is of the majority spin. The density-of-states mass is that of one band with both spins which would hold as many carriers. In these bands the largest site moment is 1.71 μB, against r²SCAN's 1.50 μB. The masses are averaged over any magnetic domains, with the moments held in their order, which a real crystal may have lost at 300 K."], "on_the_method": {"known_error": "We have no test on magnets or on so narrow a gap, and in our tests on 15 crystals without moments and with gaps over 1 eV, HSE06's electron masses were typically 10% from the measured ones, while holes' are less sure."}}, "run_times": {"this_property": ["HSE06 single point with band energies, 21 runs (4 atoms, 7×7×7 k-mesh, spin-polarised): from 42 s (bands at 2 k-points) to 9.2 min (bands at 17 k-points) on 16 vCPUs, summing to 60 min.", "HSE06 single point (4 atoms, 7×7×7 k-mesh, spin-polarised): 15 s on 16 vCPUs (AMD EPYC).", "Together these used 16 vCPU-hours."]}}